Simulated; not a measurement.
{"formula": "AgCrTiS4", "space_group": "I2_12_12_1", "property": "Raman spectrum", "method": {"name": "harmonic modes at Γ, from force constants by displacements in r²SCAN", "program": "The DFT code, with our own scripts for the modes and their symmetries", "known_error": "In our tests on 11 magnets with a gap, ten of them with a U, half of 62 measured Raman lines were met within 1.2%, and nine in ten within 3.8%."}, "notes": ["Only a few kinds of bond are examined in naming a mode's motion, so it may also stretch others.", "The lines' areas aren't calculated.", "Scattering by magnons is left out.", "The remaining notes are on the crystal's structure and ground state.", "r²SCAN can choose the wrong magnetic order, or give one to a crystal that really has none."], "caution": "Some of these results are doubtful; see the notes after them.", "structure": {"cell": {"a": 7.219, "b": 7.321, "c": 10.19}, "sites": [["Ag", "4c", 0, 0.25, 0.1274], ["Cr", "4a", 0.4984, 0, 0.25], ["Ti", "4b", 0.25, 0.7665, 0], ["S", "8d", 0.0031, 0.4764, 0.5114], ["S", "8d", 0.2201, 0.2516, 0.7376]], "relaxed_in": "r²SCAN", "starting_structure": "a calculated one from the Materials Project"}, "values": {"lines_allowed_by_symmetry": 39, "strongest_line_cm-1": null, "strongest_line_percent_of_area": null, "strongest_line_efficiency_1e-9_per_cm_per_sr": null, "total_efficiency_1e-9_per_cm_per_sr": null, "lines": [{"frequency_cm-1": 37, "symmetry": "B3", "kinetic_energy_and_motion": "Ti 64%, Ag 27%"}, {"frequency_cm-1": 73, "symmetry": "B2", "kinetic_energy_and_motion": "Ag 47%, S 32%, Cr 20%"}, {"frequency_cm-1": 74, "symmetry": "A", "kinetic_energy_and_motion": "Ti 81%"}, {"frequency_cm-1": 82, "symmetry": "B3", "kinetic_energy_and_motion": "Ag 63%, Ti 17%, S 16%"}, {"frequency_cm-1": 88, "symmetry": "A", "kinetic_energy_and_motion": "Ag 85%"}, {"frequency_cm-1": 88, "symmetry": "B2", "kinetic_energy_and_motion": "Ag 93%"}, {"frequency_cm-1": 91, "symmetry": "B3", "kinetic_energy_and_motion": "Ti 39%, Ag 34%, S 17%"}, {"frequency_cm-1": 92, "symmetry": "B1", "kinetic_energy_and_motion": "Ag 55%, S 22%"}, {"frequency_cm-1": 112, "symmetry": "B2", "kinetic_energy_and_motion": "S 46%, Cr 39%"}, {"frequency_cm-1": 131, "symmetry": "B1", "kinetic_energy_and_motion": "Ti 55%, Cr 31%"}, {"frequency_cm-1": 131, "symmetry": "A", "kinetic_energy_and_motion": "S 52%, Cr 46%"}, {"frequency_cm-1": 140, "symmetry": "B3", "kinetic_energy_and_motion": "S 60%, Ag 21%, Ti 19%; stretches Ti–S"}, {"frequency_cm-1": 188, "symmetry": "B1", "kinetic_energy_and_motion": "S 54%, Ti 41%; stretches Ti–S"}, {"frequency_cm-1": 196, "symmetry": "B2", "kinetic_energy_and_motion": "S 36%, Ti 33%, Ag 17%"}, {"frequency_cm-1": 197, "symmetry": "B3", "kinetic_energy_and_motion": "S 42%, Ti 30%, Ag 17%"}, {"frequency_cm-1": 222, "symmetry": "B3", "kinetic_energy_and_motion": "S 98%; stretches Cr–S"}, {"frequency_cm-1": 231, "symmetry": "B2", "kinetic_energy_and_motion": "S 88%"}, {"frequency_cm-1": 232, "symmetry": "B1", "kinetic_energy_and_motion": "S 61%, Cr 25%"}, {"frequency_cm-1": 237, "symmetry": "A", "kinetic_energy_and_motion": "S 92%"}, {"frequency_cm-1": 238, "symmetry": "B1", "kinetic_energy_and_motion": "S 76%, Cr 16%"}, {"frequency_cm-1": 245, "symmetry": "B2", "kinetic_energy_and_motion": "S 51%, Cr 36%; stretches Cr–S"}, {"frequency_cm-1": 253, "symmetry": "B1", "kinetic_energy_and_motion": "S 75%"}, {"frequency_cm-1": 254, "symmetry": "B3", "kinetic_energy_and_motion": "S 63%, Cr 33%; stretches Ti–S and Cr–S"}, {"frequency_cm-1": 259, "symmetry": "A", "kinetic_energy_and_motion": "S 79%; stretches Ti–S"}, {"frequency_cm-1": 268, "symmetry": "B1", "kinetic_energy_and_motion": "S 81%; stretches Cr–S and Ti–S"}, {"frequency_cm-1": 272, "symmetry": "B1", "kinetic_energy_and_motion": "Cr 43%, S 42%; stretches Cr–S"}, {"frequency_cm-1": 273, "symmetry": "B3", "kinetic_energy_and_motion": "S 97%"}, {"frequency_cm-1": 273, "symmetry": "A", "kinetic_energy_and_motion": "S 79%, Cr 19%; stretches Cr–S"}, {"frequency_cm-1": 278, "symmetry": "B2", "kinetic_energy_and_motion": "S 58%, Cr 41%; stretches Cr–S"}, {"frequency_cm-1": 285, "symmetry": "A", "kinetic_energy_and_motion": "S 85%; stretches Cr–S"}, {"frequency_cm-1": 285, "symmetry": "B2", "kinetic_energy_and_motion": "S 86%; stretches Cr–S"}, {"frequency_cm-1": 329, "symmetry": "B3", "kinetic_energy_and_motion": "S 95%"}, {"frequency_cm-1": 334, "symmetry": "A", "kinetic_energy_and_motion": "S 97%"}, {"frequency_cm-1": 341, "symmetry": "B2", "kinetic_energy_and_motion": "S 89%"}, {"frequency_cm-1": 362, "symmetry": "B1", "kinetic_energy_and_motion": "S 61%, Cr 25%; stretches Cr–S and Ti–S"}, {"frequency_cm-1": 362, "symmetry": "B3", "kinetic_energy_and_motion": "S 67%, Cr 23%; stretches Cr–S"}, {"frequency_cm-1": 363, "symmetry": "B2", "kinetic_energy_and_motion": "S 68%, Ti 21%; stretches Ti–S"}, {"frequency_cm-1": 384, "symmetry": "A", "kinetic_energy_and_motion": "S 100%"}, {"frequency_cm-1": 391, "symmetry": "B1", "kinetic_energy_and_motion": "S 77%, Ti 18%; stretches Ti–S"}], "optical_modes_by_where_symmetry_allows_them": {"Raman": "9A", "Raman and infrared": "10B1 + 10B2 + 10B3"}}, "ground_state": {"method": "r²SCAN", "program": "dft", "energy_above_hull_meV_per_atom": 4, "magnetic_order": "antiferromagnetic"}, "notes_on_the_results": {"notes": ["Those differ slightly, which adds to the error of any difference between the runs, and can by itself fail a check.", "No program here can calculate the response to a field of this crystal in r²SCAN.", "A separate calculation of its harmonic spectrum, by frozen waves, found no imaginary mode at its own wavevectors.", "The remaining notes are on the crystal's structure and ground state.", "Calculated moments can open a gap as narrow as this crystal's in one that is really a metal, as r²SCAN's do in TaSe₂, though a real gap may also be wider."]}, "run_times": {"this_property": ["r²SCAN finite-difference Γ-point phonons with their ground state (28 atoms, 72 k-points, spin-polarised): 35 min on 16 vCPUs (Intel Xeon).", "r²SCAN finite-difference Γ-point phonons with their ground state (28 atoms, 280 k-points, spin-polarised): 4.7 h on 16 vCPUs (Intel Xeon).", "Together these used 84 vCPU-hours."]}}